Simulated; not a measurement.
{"formula": "CaPt2InGe", "space_group": "P4/nmm", "property": "optical response and colour of a metal", "method": {"name": "r²SCAN", "program": "dft", "known_error": "In our tests on 21 metals, its reflectance near 633 nm missed the measured one by 4 percentage points in the median, but by 19 to 28 in copper, TiN and AuAl₂, and in an earlier test by 38 in VN."}, "notes": ["The spectrum is that of independent particles, without local fields or spin–orbit coupling. The free electrons' damping isn't calculated, but taken as 0.1 eV. The transitions between bands are smeared by 0.1 eV, and their lifetimes, which would smooth peaks and dips, are left out.", "A reflectance is a flat surface's at normal incidence, and the colour is that of its mirror reflection in daylight. They and ε are means over polarisations. The film is free-standing and has that mean ε, and the sunlight is AM1.5G. The sphere is far smaller than the wavelength, and a value for a range is a mean over photon energy. The dip is the lowest clear local minimum from 390 to 750 nm, and its place is only rough.", "The lowest plasmon is taken as the first energy at which ε₁ rises through zero with an ε₂ under 2, or under 5 if that zero is sharp. The strongest peak of energy loss can lie far higher. Over 8 eV ε₁ often grazes zero, so the plasmon can be many eV wide, and another zero could have counted. Its energy hasn't been tested against measurement."], "values": {"unscreened_plasma_energy_of_free_electrons_eV": 5.14, "least_unscreened_plasma_energy_over_polarisations_eV": 4.47, "polarisation_of_plasmon_and_onset": "across c", "lowest_plasmon_eV": 13.36, "interband_onset_eV": null, "reflectance_percent": {"450 nm": 41, "550 nm": 61, "633 nm": 66, "650 nm": 64}, "permittivity_at_633_nm": {"ε1": -10, "ε2": 13}, "dip_in_reflectance": {"wavelength_nm": 690, "reflectance_percent": 62}, "interband_ε2": {"0.5 eV": 76, "0.75 eV": 47, "1 eV": 28, "1.25 eV": 19, "1.5 eV": 15, "2 eV": 12, "3 eV": 7.5, "5 eV": 6.4}, "plasmonic_quality_−ε1/ε2_at_633_nm": 0.77, "colour_CIELAB": {"L*": 82, "a*": -2, "b*": 20, "C*": 20}, "sunlight_absorbed_by_an_opaque_piece_percent": 35, "daylight_through_a_10_nm_film_percent": 42, "width_of_hyperbolic_range_eV": 0.0, "absorption_of_a_small_sphere_in_water_um2_per_um3": {"400 to 700 nm": 29, "700 to 1350 nm": 6.1}, "mean_interband_ε2_from_800_to_2500_nm": 34}, "structure": {"origin_choice": 2, "cell": {"a": 4.29, "c": 10.965}, "sites": [["Ca", "2c", 0.25, 0.25, 0.2341], ["Pt", "2a", 0.75, 0.25, 0], ["Pt", "2c", 0.25, 0.25, 0.6582], ["In", "2b", 0.75, 0.25, 0.5], ["Ge", "2c", 0.25, 0.25, 0.8787]], "relaxed_in": "r²SCAN", "starting_structure": "a calculated one from the Open Quantum Materials Database"}, "ground_state": {"method": "r²SCAN", "program": "dft", "energy_above_hull_meV_per_atom": 0, "magnetic_order": "none"}, "notes_on_the_results": {"notes": ["The free electrons' plasma energy is 5.14 eV (5.4 across c and 4.5 along c). The plasmon is given for light polarised across c, where the crystal conducts best. That polarisation's ε₁ first rises through zero at 2.63 eV, but with an ε₂ of 7.1 that is too damped to count as a plasmon. The lowest zero that is sharp, or has little loss, is the plasmon at 13.36 eV. By axis, the lowest plasmons are: none under 8 eV (a zero at 2.63 eV is too damped) across c and 2.93 eV along c.", "Up to 8 eV, the mean ε₂ of the transitions between bands has a local peak of 8.3 at 3.3 eV. For light polarised across c, the ε₂ of the transitions between bands is already over 1 at 0.3 eV, the lowest energy that is looked at, so no onset is given. A clear window, in which it stays under 1 just above the plasmon, is looked for only where the plasmon lies under 5 eV.", "At 633 nm, by axis, ε is −6.6 + 14i across c and −18 + 11i along c. Depending on the polarisation, it reflects 59% across c and 79% along c, a contrast of 20 points.", "Between 0.5 and 5 eV, a small sphere of it in water absorbs with its most prominent peak at 2.71 eV, where its cross-section for each volume is 50 μm² per μm³ and ε is −3.5 + 3.1i for the polarisation that absorbs most. By 5 eV that cross-section has risen further, to 65. The sphere's plasmon needs ε₁ near −3.5 and a small ε₂.", "From 5.31 eV to 6.45 eV, ε₁ is negative for one polarisation and positive for another, and that is the widest of several such stretches. But to count as hyperbolic it has to be larger in size than ε₂ in both, and no such range is 0.05 eV wide. Within that stretch it comes nearest at 5.92 eV, where ε is 0.76 + 5.1i across c and −1.3 + 4.8i along c."]}, "run_times": {"this_property": ["r²SCAN single point with independent-particle optics (10 atoms, 294 k-points, 147-point k-mesh for the optics, 167 bands, k·p interpolation between the k-points): 88 s on 4 vCPUs (AMD EPYC)."]}}